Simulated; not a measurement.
{"formula": "RuBrCl2", "space_group": "Ama2", "property": "magnetic ground state among collinear orders", "method": {"name": "r²SCAN+rVV10", "program": "dft", "known_error": "On oxides and halides that come out as metals without a U in our tests, it told rightly whether a magnet has a net moment or is an antiferromagnet in 25 of 44, and gave moments to 32 of 38 that have no magnetic order. Its competing phases and elements may have used any of our builds. Put on one zero, their energies agreed within 0.13 meV per atom in nine of ten, but about one magnetic run in fifty ended in another state."}, "notes": ["The moments are spins alone, and a site's is that within a sphere whose radius is about 0.4 of its atom's shortest bond.", "This is the lowest state found from 11 collinear starts. The list's distances and energies, per Ru, are from rougher runs with fewer k-points, on the structure relaxed from parallel spins.", "Without a U, r²SCAN+rVV10 can turn an insulating oxide or halide with moments into a metal.", "r²SCAN+rVV10 can give a metal moments that are too large, or that the real one lacks, and can choose the wrong order."], "caution": "Some of these results are doubtful; see the notes after them.", "structure": {"cell": {"a": 5.674, "b": 6.135, "c": 10.837}, "sites": [["Ru", "4a", 0, 0, 0], ["Br", "4b", 0.25, 0.1693, 0.1612], ["Cl", "4b", 0.25, 0.1564, 0.8487], ["Cl", "4b", 0.25, 0.1937, 0.4985]], "relaxed_in": "r²SCAN+rVV10", "starting_structure": "a calculated one from the Open Quantum Materials Database"}, "values": {"magnetic_order": "ferromagnetic", "kind_of_order_is_decided_in_this_method": true, "net_moment_μB_per_formula_unit": 0.36, "magnetisation_T": 0.044, "site_moments_μB": {"Ru": 0.22, "Br": 0.03}, "spin_polarisation_at_fermi_level_percent": -60, "list_of_orders": [{"order": "parallel spins", "energy_meV_per_magnetic_atom": 0}, {"order": "spins opposed in none of the Ru–Ru pairs at 6.13 Å and all at 6.23 Å", "energy_meV_per_magnetic_atom": 5.1}, {"order": "spins opposed in all of the Ru–Ru pairs at 6.13 Å and half at 6.23 Å", "energy_meV_per_magnetic_atom": 5.9}, {"order": "no moments", "energy_meV_per_magnetic_atom": 7.3}]}, "ground_state": {"method": "r²SCAN+rVV10", "program": "dft", "energy_above_hull_meV_per_atom": 9}, "notes_on_the_results": {"notes": ["By their coarse meshes of k-points, the list's energies can be several meV off.", "The polarisation is averaged over about 0.1 eV, and is negative since it favours the minority spin."]}}